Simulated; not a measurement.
{"formula": "PbFePuO6", "space_group": "P-31c", "property": "relaxed structure and formation energy", "method": {"name": "r²SCAN+U (U = 2.5 eV on Fe)", "program": "dft", "known_error": "On oxides and halides with a U in our tests, it missed measured formation enthalpies by 0.03 eV per atom and volumes by 1% on average."}, "notes": ["A learned potential took the relaxation's first steps, and DFT finished it. No distortion of lower symmetry was looked for, except any that an order of spins or orbitals brings, so the crystal may be unstable against one.", "The values with spin–orbit coupling rest on a further run, with no atom moved and the spins started along c. All the others leave it out. With Pa to Cm we haven't tested the coupling's effect on the formation energy against measurement, and it can differ much between functionals and between programs.", "The hull is built from a list of measured and predicted phases of these elements, in the same method. Most of those were relaxed by a learned potential and then loosely by DFT, which in a few left the potential's cell as it was.", "The energies of the metals with a U, and of O₂, F₂ and Cl₂, each have a shift that is fitted to measured formation enthalpies.", "The density takes Pu's mass number as 244.", "Our list of phases has no other structure of this formula, so none was compared.", "A partly filled 5f shell has several states in r²SCAN, and a calculation can end in one that is up to 0.1 eV per atom above the lowest, with another gap and another ranking of the magnetic orders.", "The moments on plutonium are the spins alone, without the orbital moment, which opposes the spin and is usually as large or larger. The real moments on plutonium, and their order, may be quite different, or they may vanish.", "Plutonium has no stable isotope, so this crystal is radioactive.", "Its gap is called direct or indirect in the zone of the magnetic cell, which is twice as large as the crystal's primitive cell and folds its bands. r²SCAN puts the filled 5f levels of plutonium too high and the empty ones too low, so the real gap may be much wider than r²SCAN's, as it was by 1.5 to 2 eV in our tests of three dioxides.", "With spin–orbit coupling a gap in r²SCAN+U is usually too narrow, so it needn't be nearer the real one than the gap without.", "r²SCAN+U can choose the wrong magnetic order, or give one to a crystal that really has none."], "caution": "Some of these results are doubtful; see the notes after them.", "structure": {"cell": {"a": 5.349, "c": 10.675}, "sites": [["Pb", "2b", 0, 0, 0], ["Fe", "2c", "1/3", "2/3", 0.25], ["Pu", "2d", "2/3", "1/3", 0.25], ["O", "12i", 0.0039, 0.3708, 0.6477]], "relaxed_in": "r²SCAN+U (U = 2.5 eV on Fe)", "before_relaxation": {"source": "a calculated one from the Alexandria database", "space_group": "P-31c", "cell": {"a": 5.398, "c": 10.776}, "sites": [["Pb", "2b", 0, 0, 0], ["Fe", "2c", "1/3", "2/3", 0.25], ["Pu", "2d", "2/3", "1/3", 0.25], ["O", "12i", 0.0037, 0.3704, 0.6478]]}}, "values": {"formation_energy_eV_per_atom": -1.968, "energy_above_hull_meV_per_atom": 86, "band_gap_eV": 1.14, "gap_is_direct": false, "least_direct_gap_eV": 1.23, "density_g_per_cm3": 7.57, "volume_Å3_per_atom": 14.69, "magnetic_order": "antiferromagnetic", "kind_of_order_is_decided_in_this_method": true, "net_moment_μB_per_formula_unit": 0.0, "formation_energy_with_spin_orbit_eV_per_atom": -2.0, "band_gap_with_spin_orbit_eV": 0.91, "dimensions_of_bonding": 3, "is_polar": false, "nearest_neighbours_Å": {"Pu–O": 2.0, "Fe–O": 2.03, "Pb–O": 2.53}, "neighbours": {"Pb": "6 O at 2.53 Å [PbO₆ octahedron, angles 85 to 95°]", "Fe": "6 O at 2.03 Å [FeO₆ octahedron, angles 79 to 94°]", "Pu": "6 O at 2.00 Å [PuO₆ octahedron, angles 81 to 94°]", "O": "1 Pu at 2.00 Å, 1 Fe at 2.03 Å and 1 Pb at 2.53 Å"}, "shortest_distances_of_other_pairs_Å": {"Fe–Pu": 3.09}, "lowest_mixture_of_other_formulas": [{"formula": "PbO2", "space_group": "P4_2/mnm", "share_of_atoms": 0.333, "formation_energy_eV_per_atom": -1.063, "structure_is_from": "the Materials Project"}, {"formula": "PuO2", "space_group": "Fm-3m", "share_of_atoms": 0.333, "formation_energy_eV_per_atom": -3.679, "structure_is_from": "the Materials Project"}, {"formula": "Fe2O3", "space_group": "R-3c", "share_of_atoms": 0.278, "formation_energy_eV_per_atom": -1.703, "structure_is_from": "the Materials Project"}, {"formula": "O2", "share_of_atoms": 0.056}], "energy_above_that_mixture_meV_per_atom": 86}, "notes_on_the_results": {"notes": ["Through its 6 O, Pb shares corners with 6 Fe and 6 Pu. Through its 6 O, Fe shares edges with 3 Pu, and corners with 6 Pb. Through its 6 O, Pu shares edges with 3 Fe, and corners with 6 Pb.", "The formation energy is relative to fcc Pb, Fe's fitted energy, distorted δ-Pu (not its usual form, antiferromagnetic in r²SCAN, unlike the real metal) and O₂'s fitted energy.", "Occupations of the d shells' natural orbitals, out of 1 for each spin, with U = 2.5 eV on Fe: Fe, majority 1.00 × 2, 0.99 × 3 and minority 0.27 × 2, 0.10 × 2, 0.08.", "Spin–orbit coupling changes the gap by at most a third, and on average narrows the direct gaps by under a third of the least one, so the bands are taken not to be inverted by it. Its band edges weren't searched for again with spin–orbit coupling, so its gap with that may be too wide."]}, "run_times": {"relaxation_and_ground_state": ["The learned potential PET-OMat, first guess at the structure, which DFT may not use (18 atoms): 9 s on 4 vCPUs (AMD EPYC).", "r²SCAN+U single point, 9 runs (18 atoms): from 26 s (75 k-points, light settings) to 2.1 min (48 k-points, spin-polarised) on 4 vCPUs (Intel Xeon), summing to 10 min.", "r²SCAN+U single point, 12 runs (spin-polarised): from 32 s to 1.8 min (both of those: 36 atoms, 48 k-points, light settings) on 16 vCPUs (Intel Xeon), summing to 12 min.", "r²SCAN+U relaxation, 2 runs (spin-polarised): 86 s (18 atoms, 75 k-points, 6 steps) and 4.0 min (36 atoms, 20 k-points, 8 steps) on 16 vCPUs (Intel Xeon).", "r²SCAN+U single point with band energies, 4 runs (36 atoms, spin-polarised): from 53 s (12 k-points, bands at 14 k-points) to 3.5 min (96 k-points, bands at 55 k-points) on 16 vCPUs (Intel Xeon), summing to 8.7 min.", "r²SCAN+U+SOC single point with band energies (36 atoms, 12 k-points, bands at 14 k-points): 12 min on 16 vCPUs (Intel Xeon).", "Together these used 11 vCPU-hours."]}}